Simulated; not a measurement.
{"formula": "MgNi5P3", "space_group": "Cmcm", "property": "electric field gradients and quadrupole couplings", "method": {"name": "r²SCAN", "program": "our DFT code", "known_error": "In our tests on 74 crystals, 83 quadrupole couplings of various elements lay typically 10% from the measured ones, and within 25% four times in five, though small ones can be far off."}, "notes": ["The gradients are for atoms at rest. Vzz is the tensor's principal value of largest size. A coupling is the size of eQVzz/h, for the isotope's tabulated quadrupole moment Q (Stone, IAEA, INDC(NDS)-0833, 2021). A site's number counts its element's sites in the structure's order."], "caution": "Some of these results are doubtful; see the notes after them.", "structure": {"cell": {"a": 3.427, "b": 11.628, "c": 11.453}, "sites": [["Mg", "4c", 0, 0.1294, 0.25], ["Ni", "4a", 0, 0, 0], ["Ni", "8f", 0, 0.2007, 0.5745], ["Ni", "8f", 0, 0.4562, 0.1461], ["P", "4c", 0, 0.8783, 0.25], ["P", "8f", 0, 0.3801, 0.5422]], "relaxed_in": "r²SCAN", "starting_structure": "a guess, made by putting other elements into another crystal's structure, and relaxing or resizing it with learned potentials"}, "values": {"sites": {"Mg": {"Vzz_1e21_V_per_m2": -0.29, "asymmetry": 0.67, "Vzz_axis": "along a", "isotope": "25Mg", "quadrupole_coupling_size_MHz": 1.42, "highest_NQR_line_MHz": 0.397}, "Ni1": {"Vzz_1e21_V_per_m2": -3.03, "asymmetry": 0.46, "isotope": "61Ni", "quadrupole_coupling_size_MHz": 11.9, "highest_NQR_line_MHz": 6.14}, "Ni2": {"Vzz_1e21_V_per_m2": -1.41, "asymmetry": 0.28, "isotope": "61Ni", "quadrupole_coupling_size_MHz": 5.52, "highest_NQR_line_MHz": 2.8}, "Ni3": {"Vzz_1e21_V_per_m2": -1.45, "asymmetry": 0.33, "isotope": "61Ni", "quadrupole_coupling_size_MHz": 5.67, "highest_NQR_line_MHz": 2.89}, "P1": {"Vzz_1e21_V_per_m2": 3.32, "asymmetry": 0.51}, "P2": {"Vzz_1e21_V_per_m2": -2.66, "asymmetry": 0.86}}}, "ground_state": {"method": "r²SCAN", "program": "our DFT code", "energy_above_hull_meV_per_atom": 61, "magnetic_order": "none"}, "notes_on_the_results": {"notes": ["The gradient at Ni1, Ni2 and Ni3 is less sure than the known error says. In our repeats of gradients over 0.3 × 10²¹ V/m² that passed our other checks, our DFT code's and VASP's sizes differed by over a quarter at 17 of 48 sites of Ni and 12 of 44 of Ir, against 4% of all others.", "At Ni1, Ni2, Ni3, P1 and P2, a coarser mesh of k-points may change the gradient by up to a quarter, or by 0.04 × 10²¹ V/m² where it is small.", "Where the asymmetry is near 1, Vzz's sign and axis say little."]}, "run_times": {"this_property": ["Our DFT code, r²SCAN single point with electric field gradients, 2 runs (18 atoms): 49 s (450 k-points) and 57 s (900 k-points) on 16 vCPUs (Intel Xeon)."]}}